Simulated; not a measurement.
{"formula": "ScMg2Au4Zn", "space_group": "R-3m", "property": "plasma frequency and Fermi velocity", "method": {"name": "r²SCAN", "program": "The DFT code and BoltzTraP2 26.3.1", "known_error": "In our tests on 28 metals, its plasma frequencies missed the measured ones by 13% in the median and were mostly too high, most of all in the magnets Fe and FeSn, at 1.7 and 2.6 times the measured."}, "notes": ["BoltzTraP2 interpolated the bands from 1030 irreducible k-points. The sums over the Fermi surface are at 300 K, without spin–orbit coupling. The plasma frequency is Drude's, unscreened. All electrons are taken to have one mean free path λ, which isn't calculated. Correlations that make electrons heavier are left out."], "values": {"plasma_frequency_eV": 5.8, "rms_fermi_velocity_1e5_m_per_s": 7.4, "resistivity_times_mean_free_path_1e-16_ohm_m2": 11.6, "lowest_plasma_frequency_eV": 5.73, "highest_plasma_frequency_eV": 5.93, "resistivity_times_mean_free_path_along_best_axis_1e-16_ohm_m2": 11.5, "resistivity_times_mean_free_path_along_worst_axis_1e-16_ohm_m2": 11.6}, "structure": {"cell": {"a": 4.623, "c": 22.736}, "sites": [["Sc", "3a", 0, 0, 0], ["Mg", "6c", 0, 0, 0.2483], ["Au", "6c", 0, 0, 0.1249], ["Au", "6c", 0, 0, 0.3801], ["Zn", "3b", 0, 0, 0.5]], "relaxed_in": "r²SCAN", "starting_structure": "a calculated one from the Alexandria database"}, "ground_state": {"method": "r²SCAN", "program": "dft", "energy_above_hull_meV_per_atom": 64, "magnetic_order": "none"}, "notes_on_the_results": {"notes": ["The plasma frequency is 5.73 eV in the ab plane and 5.93 along c, with a root mean square of 5.80. On their own k-mesh, these sums have 0.41 states per eV and atom at the Fermi level.", "The resistivity times λ is 11.6 × 10⁻¹⁶ Ω m² in the ab plane and 11.5 along c, with a harmonic mean of 11.6."]}, "run_times": {"this_property": ["r²SCAN single point with band energies, 2 runs (8 atoms, 392 k-points): 14 s (bands at 58 k-points) and 21 s (bands at 144 k-points) on 4 vCPUs (AMD EPYC).", "r²SCAN single point with band energies, 5 runs (8 atoms, 392 k-points): from 10 s (bands at 320 k-points) to 17 s (bands at 1,030 k-points) on 16 vCPUs (AMD EPYC), summing to 70 s.", "BoltzTraP2, band interpolation and Boltzmann transport, 4 runs (8 atoms, 5 bands): from 11 s (58 irreducible k-points) to 21 s (1,030 irreducible k-points) on 4 vCPUs (AMD EPYC), summing to 58 s.", "Together these used 25 vCPU-minutes."]}}